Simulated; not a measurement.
{"material": "amorphous SiO₂/largely crystalline HfO₂ with an oxide layer of 50% Nd and 50% Sc", "family": "dipole layers between amorphous silica and largely crystalline hafnia", "design": {"dopant": "Sc", "codopant": "Nd", "share": 50}, "added_cations_1e14_per_cm2": {"Nd": 3.63, "Sc": 3.63}, "method": "Learned potentials made this structure. NEP89 quenched the two films, and PET-MAD relaxed them, and then, with every mass set to 25 u, melted the middle of the stack at 5000 K, held it at 3200 K for 4.5 ps, cooled it to 1400 K in 9 ps and then to 100 K, and relaxed it. r²SCAN in our DFT code at 500 eV (PAW, Γ point, dipole correction) then relaxed it for up to 12 steps, towards 0.12 eV/Å. Atoms tagged 0 stayed where the potentials put them, and those tagged 2 moved as one body. The undoped stacks' and crystalline oxides' values were calculated beforehand in our DFT code, with the same PAW files. A threshold shift is the vacuum step of a blank, which is the same stack with a layer of HfO₂, less this stack's. The learned potential is poor for open 4f shells, so it melted La in place of Nd, and only the DFT relaxation tells the two apart. There Nd is trivalent, with its 4f electrons held in the core, so their levels are left out of the gap.", "check_against_measurements": "This method missed its check: for six elements, differences between mean shifts were 0.32 V off, where 0.25 was allowed and predicting no change gives 0.44. That supports a large change's direction, and not its size. The other quantities are unchecked. No measured shift was compared for Nd. Measured with Sc alone, in other stacks: −0.05 V for a whole film of its oxide, with fixed charge taken out (Adachi et al., ECS Transactions 11(4), 157, 2007).", "limits": "There is no silicon channel, gate metal or fixed charge, and the layer was put at the interface by hand. The potentials have no explicit long-range electrostatics. PET-MAD's energies favour large dipoles more than r²SCAN's do, so it probably exaggerates differences between layers. The slab's free faces can set its gap. The melt's height is fixed by an assumed volume for each oxide, which the added thickness mostly repeats.", "note": "This is one small glass. Its step scatters from glass to glass by 0.6 to 1.2 V, depending on the layer, so only the mean of many is a prediction. A state's shares are as our DFT code divides it among the atoms, and another division would give other shares.", "caution": "Some of these results are doubtful; see the notes after them.", "zero_of_the_shifts": "The blank only adds HfO₂ to HfO₂, which should shift nothing, yet its vacuum step lies 0.26 ± 0.05 V from that of the stack with no layer, for an unknown cause. So the zero of these shifts is unsure by about that much, and those from the blank were mostly more negative than the measured ones.", "threshold_shift_of_all_cells_V": {"mean": -0.433, "standard_error": 0.063, "cells": 128, "mean_from_the_stack_with_no_layer": -0.168}, "r2SCAN": {"vacuum_step_hafnia_less_silica_eV": -0.258, "slab_gap_eV": 4.103, "highest_filled_state_shares": {"O": 0.95, "Si": 0.0, "Hf": 0.04, "Nd": 0.0, "Sc": 0.0}, "lowest_empty_state_shares": {"O": 0.53, "Si": 0.08, "Hf": 0.12, "Nd": 0.07, "Sc": 0.21}, "threshold_shift_V": -1.032, "largest_force_left_eV_per_angstrom": 0.096, "dopants": {"Nd": {"effective_coordination_number": 5.99, "oxygen_bond_angstrom": 2.429, "share_of_its_oxygens_on_Si": 0.62, "share_of_its_oxygens_on_Hf": 0.52}, "Sc": {"effective_coordination_number": 4.88, "oxygen_bond_angstrom": 2.06, "share_of_its_oxygens_on_Si": 0.47, "share_of_its_oxygens_on_Hf": 0.53}}, "Si_O_Si_bridges": 39, "oxygens_on_one_Si": 18, "O_O_bonds": 0}, "structure_from_the_learned_potentials": {"cell_angstrom": [10.5, 10.5, 29.0], "elements": "O Si O Si O O O Si Si Si Si O O O O O O O Si O O O O O O O O Si Si O O O Si Si Si Si O O O O O Si O Si Si O O Si O O O Si Si Si O O Si O O O O O O O O O O Si Si O O Si O O O Hf Hf O O O O Hf Hf O O Hf O O O Hf Hf O Hf O O O O O O Hf Hf Hf O Hf Hf O O O O O O O O O Hf Hf Hf O O O O Hf Hf O O O Hf O O Hf O Hf Hf O Hf O O O O Hf O O O O Nd O O O O O Sc O Sc Nd O Nd Sc O Sc O Nd O O O", "tags": "00011100100010000111001100100010110000110000111000011111110011111011111012211122112222122111112111222211121111111112222122222211112121212212222211111111111111111111", "positions_angstrom": [[5.39, 8.342, 5.711], [2.246, 3.444, 5.795], [2.34, 6.485, 7.779], [1.786, 8.206, 11.693], [9.15, 5.298, 10.604], [7.438, 8.042, 12.068], [1.194, 2.421, 5.078], [0.856, 8.887, 6.294], [7.79, 4.666, 9.981], [4.861, 2.137, 6.41], [2.404, 6.354, 6.15], [0.125, 1.775, 7.403], [8.636, 2.26, 16.27], [1.341, 10.381, 5.856], [5.27, 7.155, 8.027], [6.27, 3.005, 6.422], [5.158, 4.375, 8.27], [3.389, 3.588, 10.109], [2.104, 3.083, 10.969], [5.316, 6.708, 12.626], [3.773, 2.955, 5.503], [7.704, 4.504, 8.305], [3.804, 10.359, 18.76], [3.783, 6.844, 14.758], [3.962, 6.274, 5.781], [1.108, 8.76, 7.891], [2.259, 8.118, 10.122], [6.443, 4.4, 7.274], [5.823, 9.786, 6.325], [7.312, 9.922, 5.736], [9.532, 9.474, 10.448], [1.628, 7.661, 5.555], [4.365, 7.69, 13.527], [6.886, 1.811, 10.784], [0.986, 2.712, 8.383], [5.941, 8.342, 8.882], [6.418, 5.698, 6.282], [5.719, 9.681, 7.954], [0.962, 9.517, 12.188], [0.74, 7.036, 12.128], [4.353, 1.982, 7.961], [0.433, 1.247, 5.899], [5.031, 0.62, 5.851], [8.786, 10.09, 6.289], [2.475, 0.53, 18.141], [5.397, 8.106, 10.396], [3.086, 8.085, 12.624], [1.553, 7.498, 8.793], [9.752, 8.802, 6.026], [9.444, 0.815, 5.437], [1.853, 4.984, 5.46], [3.974, 3.691, 15.403], [0.166, 5.117, 10.092], [6.282, 7.111, 11.389], [6.684, 1.272, 12.271], [1.949, 2.19, 12.266], [0.302, 9.177, 16.924], [7.828, 3.157, 10.648], [0.121, 3.906, 9.03], [8.699, 10.322, 7.904], [7.55, 8.376, 9.123], [6.691, 5.729, 10.583], [5.529, 2.324, 10.131], [0.407, 6.532, 9.372], [1.447, 2.006, 9.79], [2.088, 3.343, 7.394], [1.221, 4.476, 11.167], [8.378, 9.774, 9.383], [4.569, 3.1, 9.116], [7.559, 0.563, 9.993], [4.754, 2.279, 15.056], [5.295, 6.881, 6.425], [3.84, 8.203, 17.055], [7.793, 0.526, 23.918], [7.465, 9.276, 22.105], [4.913, 5.684, 19.772], [8.992, 0.713, 15.003], [0.988, 7.653, 20.082], [10.234, 0.531, 23.868], [4.936, 9.282, 21.909], [9.447, 9.031, 17.838], [2.297, 3.997, 18.488], [1.103, 4.026, 22.394], [2.542, 4.024, 23.92], [4.983, 7.53, 23.867], [8.939, 5.776, 23.494], [9.065, 4.258, 19.019], [7.793, 4.026, 23.922], [2.216, 2.276, 22.106], [10.403, 2.297, 19.618], [7.463, 7.506, 18.273], [3.616, 4.206, 19.881], [9.397, 4.169, 16.918], [6.932, 0.655, 15.015], [2.543, 0.525, 23.92], [3.046, 3.391, 16.723], [8.882, 6.254, 17.206], [0.445, 0.445, 20.3], [7.465, 2.277, 22.107], [3.688, 5.775, 23.495], [3.688, 9.274, 23.494], [6.353, 4.027, 22.395], [0.367, 2.936, 17.667], [10.11, 5.754, 19.756], [10.211, 9.138, 19.799], [2.215, 9.276, 22.106], [3.742, 7.564, 19.772], [6.27, 7.523, 20.247], [8.905, 7.441, 19.789], [0.863, 4.026, 20.267], [8.573, 1.614, 19.38], [6.308, 4.086, 20.264], [0.071, 10.313, 15.821], [6.125, 6.029, 18.169], [6.742, 2.243, 19.55], [1.102, 0.526, 22.394], [8.939, 2.276, 23.496], [10.234, 4.031, 23.864], [10.188, 2.283, 21.91], [5.269, 4.592, 15.747], [7.794, 7.526, 23.919], [1.103, 7.526, 22.392], [8.938, 9.276, 23.494], [2.543, 7.524, 23.918], [10.187, 9.285, 21.908], [10.186, 5.785, 21.909], [5.099, 9.209, 19.803], [8.789, 9.965, 13.342], [6.092, 0.506, 20.297], [2.427, 7.382, 18.246], [2.215, 5.774, 22.105], [6.613, 2.808, 15.827], [6.352, 7.526, 22.394], [2.082, 1.854, 18.964], [6.352, 0.525, 22.393], [9.521, 7.183, 14.154], [7.466, 5.775, 22.108], [10.234, 7.531, 23.865], [3.521, 5.744, 17.861], [3.688, 2.275, 23.496], [4.938, 2.282, 21.911], [4.983, 4.03, 23.867], [4.984, 0.527, 23.866], [4.936, 5.784, 21.91], [1.325, 6.252, 14.462], [5.147, 9.062, 13.965], [1.069, 7.834, 16.5], [1.314, 9.719, 18.2], [6.704, 7.567, 16.121], [10.026, 1.834, 13.805], [6.77, 10.038, 13.169], [2.723, 0.666, 16.553], [4.939, 6.524, 16.493], [1.417, 2.385, 15.133], [6.344, 9.207, 18.204], [4.953, 10.108, 16.346], [9.486, 8.212, 12.434], [2.842, 4.15, 14.347], [8.133, 6.451, 15.358], [1.049, 5.708, 18.329], [10.419, 0.915, 11.684], [6.157, 2.292, 17.651], [0.243, 4.518, 15.476], [7.812, 4.46, 15.539]]}, "structure_after_r2SCAN": {"cell_angstrom": [10.5, 10.5, 29.0], "elements": "O Si O Si O O O Si Si Si Si O O O O O O O Si O O O O O O O O Si Si O O O Si Si Si Si O O O O O Si O Si Si O O Si O O O Si Si Si O O Si O O O O O O O O O O Si Si O O Si O O O Hf Hf O O O O Hf Hf O O Hf O O O Hf Hf O Hf O O O O O O Hf Hf Hf O Hf Hf O O O O O O O O O Hf Hf Hf O O O O Hf Hf O O O Hf O O Hf O Hf Hf O Hf O O O O Hf O O O O Nd O O O O O Sc O Sc Nd O Nd Sc O Sc O Nd O O O", "tags": "00011100100010000111001100100010110000110000111000011111110011111011111012211122112222122111112111222211121111111112222122222211112121212212222211111111111111111111", "positions_angstrom": [[5.39, 8.342, 5.711], [2.246, 3.444, 5.795], [2.34, 6.485, 7.779], [1.999, 8.201, 11.612], [9.196, 5.273, 10.632], [7.619, 7.942, 11.958], [1.194, 2.421, 5.078], [0.856, 8.887, 6.294], [7.856, 4.626, 9.964], [4.861, 2.137, 6.41], [2.404, 6.354, 6.15], [0.125, 1.775, 7.403], [8.836, 2.091, 16.081], [1.341, 10.381, 5.856], [5.27, 7.155, 8.027], [6.27, 3.005, 6.422], [5.158, 4.375, 8.27], [3.425, 3.524, 10.124], [2.141, 3.009, 10.972], [5.47, 6.65, 12.578], [3.773, 2.955, 5.503], [7.704, 4.504, 8.305], [4.151, 10.233, 18.447], [3.856, 6.777, 14.559], [3.962, 6.274, 5.781], [1.108, 8.76, 7.891], [2.382, 8.128, 10.023], [6.443, 4.4, 7.274], [5.823, 9.786, 6.325], [7.312, 9.922, 5.736], [9.629, 9.416, 10.341], [1.628, 7.661, 5.555], [4.514, 7.677, 13.416], [6.965, 1.783, 10.768], [0.986, 2.712, 8.383], [5.941, 8.342, 8.882], [6.418, 5.698, 6.282], [5.719, 9.681, 7.954], [1.086, 9.451, 12.082], [1.05, 6.961, 12.042], [4.353, 1.982, 7.961], [0.433, 1.247, 5.899], [5.031, 0.62, 5.851], [8.786, 10.09, 6.289], [2.819, 0.379, 17.802], [5.48, 8.099, 10.411], [3.359, 8.235, 12.441], [1.553, 7.498, 8.793], [9.752, 8.802, 6.026], [9.444, 0.815, 5.437], [1.853, 4.984, 5.46], [4.244, 3.572, 14.991], [0.215, 5.09, 10.123], [6.407, 7.064, 11.337], [6.824, 1.312, 12.28], [2.007, 2.058, 12.231], [0.678, 9.034, 16.565], [7.934, 3.096, 10.566], [0.121, 3.906, 9.03], [8.699, 10.322, 7.904], [7.566, 8.341, 9.053], [6.737, 5.672, 10.53], [5.609, 2.302, 10.103], [0.44, 6.52, 9.413], [1.444, 1.98, 9.775], [2.088, 3.343, 7.394], [1.246, 4.386, 11.182], [8.413, 9.714, 9.361], [4.614, 3.081, 9.125], [7.571, 0.456, 10.038], [5.021, 2.154, 14.68], [5.295, 6.881, 6.425], [4.217, 8.072, 16.813], [8.184, 0.351, 23.542], [7.856, 9.101, 21.729], [5.26, 5.49, 19.411], [9.249, 0.542, 14.891], [1.355, 7.506, 19.72], [10.625, 0.356, 23.491], [5.328, 9.107, 21.533], [9.801, 8.909, 17.443], [2.631, 3.844, 18.13], [1.494, 3.85, 22.018], [2.934, 3.849, 23.544], [5.375, 7.355, 23.491], [9.33, 5.601, 23.118], [9.404, 4.138, 18.665], [8.184, 3.85, 23.546], [2.607, 2.1, 21.73], [10.742, 2.126, 19.252], [7.792, 7.338, 17.905], [3.973, 4.008, 19.507], [9.669, 3.987, 16.576], [7.172, 0.469, 14.859], [2.934, 0.35, 23.544], [3.312, 3.285, 16.315], [9.16, 6.078, 16.802], [0.786, 0.278, 19.92], [7.856, 2.102, 21.731], [4.079, 5.6, 23.119], [4.08, 9.099, 23.118], [6.744, 3.852, 22.019], [0.671, 2.757, 17.284], [10.475, 5.592, 19.402], [10.557, 8.973, 19.432], [2.606, 9.101, 21.729], [4.107, 7.38, 19.464], [6.659, 7.365, 19.861], [9.279, 7.282, 19.389], [1.219, 3.858, 19.885], [8.892, 1.505, 18.996], [6.672, 3.925, 19.892], [0.468, 10.204, 15.487], [6.452, 5.862, 17.801], [7.045, 2.064, 19.2], [1.493, 0.351, 22.018], [9.33, 2.101, 23.119], [10.625, 3.856, 23.488], [10.579, 2.108, 21.534], [5.531, 4.477, 15.361], [8.185, 7.35, 23.543], [1.494, 7.351, 22.016], [9.33, 9.1, 23.118], [2.934, 7.349, 23.542], [10.578, 9.11, 21.532], [10.578, 5.61, 21.532], [5.461, 9.03, 19.436], [8.984, 9.893, 13.15], [6.488, 0.298, 19.933], [2.782, 7.233, 17.951], [2.606, 5.599, 21.729], [6.847, 2.659, 15.513], [6.744, 7.351, 22.018], [2.403, 1.707, 18.599], [6.743, 0.35, 22.017], [9.78, 7.073, 13.938], [7.857, 5.6, 21.732], [10.625, 7.356, 23.489], [3.857, 5.59, 17.54], [4.079, 2.1, 23.12], [5.329, 2.106, 21.535], [5.374, 3.855, 23.491], [5.375, 0.352, 23.49], [5.328, 5.609, 21.534], [1.54, 6.098, 14.268], [5.353, 9.0, 13.885], [1.42, 7.677, 16.146], [1.685, 9.55, 17.85], [6.985, 7.411, 15.77], [10.176, 1.713, 13.682], [6.961, 9.986, 13.042], [3.078, 0.538, 16.22], [5.23, 6.387, 16.177], [1.709, 2.253, 14.821], [6.706, 9.064, 17.836], [5.264, 10.028, 16.132], [9.697, 8.122, 12.292], [3.104, 4.027, 13.948], [8.347, 6.245, 14.998], [1.391, 5.561, 17.963], [10.494, 0.8, 11.625], [6.358, 2.104, 17.329], [0.504, 4.302, 15.124], [8.084, 4.255, 15.182]]}, "notes_on_the_results": {"known_limit": "Where our DFT code holds a lanthanide's 4f shell in the core, it uses pslibrary's PAW files with an added f projector. That projector was set by agreement with VASP, so a repeat in VASP isn't wholly independent. "}, "run_times": ["melt and quench of 2 cells with the learned potential PET-MAD, 64 runs (164 atoms): 2,202 to 6,378 s each on 4 vCPUs (AMD EPYC, Intel Xeon).", "r²SCAN relaxation in our DFT code, 128 runs (164 atoms): 132 to 704 s each on 16 vCPUs (AMD EPYC, Intel Xeon).", "HSE06 single point in our DFT code, 4 runs (164 atoms): 435 to 778 s each on 16 vCPUs (AMD EPYC)."]}